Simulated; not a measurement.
{"formula": "Ba5Bi2O2", "space_group": "P4/mmm", "property": "Bader charges", "method": {"name": "r²SCAN+rVV10, with Bader's analysis of the density", "program": "our DFT code", "known_error": "In our tests on over 100 crystals, our DFT code's and VASP's mean charges of an element differed by 0.01 e in the median, and by about 0.3 e at most, in perchlorates, where our DFT code's match a calculation with all the electrons."}, "notes": ["Sites are numbered by element in the order of the structure's list, and are given only where an element's atoms differ by 0.05 e or more.", "A Bader charge is not an oxidation state: in a salt it's usually smaller, and in an alloy it also counts how the atoms share the space.", "Our own script averages the atoms' charges, and gives any maximum of the density on a bond between two like atoms of a non-metal or metalloid to those atoms.", "The values leave out spin–orbit coupling.", "The remaining notes are on the crystal's structure and ground state.", "Without spin–orbit coupling, the gap in r²SCAN+rVV10 of a compound of Pb, Bi or Po can be far wider than the real one, as it is in PbTe and Bi₂Te₃.", "With spin–orbit coupling a gap in r²SCAN+rVV10 is usually too narrow, so it needn't be nearer the real one than the gap without."], "structure": {"cell": {"a": 5.361, "c": 10.604}, "sites": [["Ba", "1a", 0, 0, 0], ["Ba", "4i", 0, 0.5, 0.28], ["Bi", "1c", 0.5, 0.5, 0], ["Bi", "1d", 0.5, 0.5, 0.5], ["O", "2g", 0, 0, 0.2409]], "relaxed_in": "r²SCAN+rVV10", "starting_structure": "a calculated one from the Alexandria database"}, "values": {"mean_charges_e": {"Ba": 1.33, "Bi": -1.84, "O": -1.48}, "charges_of_unlike_sites_e": {"Bi1": -1.86, "Bi2": -1.81}, "mean_basin_volumes_Å3": {"Ba": 29.0, "Bi": 60.4, "O": 19.5}}, "ground_state": {"method": "r²SCAN+rVV10", "program": "our DFT code", "energy_above_hull_meV_per_atom": 42, "magnetic_order": "none"}, "run_times": {"this_property": ["Our DFT code, r²SCAN+rVV10 single point with Bader charges (9 atoms, 128 k-points): 17 s on 4 vCPUs (AMD EPYC)."]}}